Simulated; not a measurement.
{"formula": "Cs2SnTe3", "space_group": "P-1", "property": "Mössbauer parameters", "of": {"nucleus": "119Sn"}, "method": {"name": "r²SCAN+rVV10", "program": "dft", "known_error": "In our tests its isomer shifts missed 27 measured ones by 0.12 mm/s on average, and its splittings were typically a quarter off, and too large for tin(II)."}, "notes": ["The parameters are for atoms at rest. Velocities are for the γ ray of 23.87 keV. The splitting has the sign of eQVzz, for the excited level's tabulated quadrupole moment Q of −132 mb (Stone, IAEA, INDC(NDS)-0833, 2021).", "The isomer shift is against CaSnO₃ or SnO₂, from the density at the nucleus by a straight line that is fitted to the measured shifts of 27 sites. How well it ranks similar crystals hasn't been tested.", "Spin–orbit coupling is left out, which can move the gradients at and beside Sn and Te. In our tests it moved some heavy elements' by next to nothing, and Bi's in Bi₂Se₃ by over half.", "Where the asymmetry is near 1, the signs and Vzz's axis say little.", "The remaining notes are on the crystal's structure and ground state.", "The gap in r²SCAN+rVV10 is typically 20 to 30% too narrow, by our tests.", "With spin–orbit coupling a gap in r²SCAN+rVV10 is usually too narrow, so it needn't be nearer the real one than the gap without."], "structure": {"cell": {"a": 7.851, "b": 8.435, "c": 9.988, "alpha": 72.41, "beta": 71.1, "gamma": 65.78}, "sites": [["Cs", "2i", 0.0892, 0.1891, 0.1261], ["Cs", "2i", 0.358, 0.5357, 0.322], ["Sn", "2i", 0.3664, 0.0563, 0.6892], ["Te", "2i", 0.1482, 0.3911, 0.7224], ["Te", "2i", 0.268, 0.9517, 0.4863], ["Te", "2i", 0.3929, 0.7979, 0.9275]], "relaxed_in": "r²SCAN+rVV10", "starting_structure": "a calculated one from the Open Quantum Materials Database"}, "values": {"sites": {"Sn": {"isomer_shift_mm_per_s": 1.75, "quadrupole_splitting_mm_per_s": 1.03, "Vzz_1e21_V_per_m2": -11.0, "asymmetry": 0.92, "Vzz_axis": "at 29° to its shortest bond (to Te)"}}}, "ground_state": {"method": "r²SCAN+rVV10", "program": "dft", "energy_above_hull_meV_per_atom": 5, "magnetic_order": "none"}, "notes_on_the_results": {"notes": ["By Löwdin's projections, Sn's valence shell holds 1.33 s and 2.26 p electrons, of which the p orbital along the axis of Vzz holds 0.79 electrons, and the two across it 0.74 each on average. These counts move charge from anions to cations, so they compare only between sites with like neighbours, and to about 0.03 electron. In our tests an imbalance of under 0.2 electron followed the gradient poorly. In a few test crystals an s electron was worth about +3.6 mm/s of shift, and a p electron −0.4."]}, "run_times": {"this_property": ["r²SCAN+rVV10 single point with electric field gradients (12 atoms, 80 k-points): 25 s on 16 vCPUs (Intel Xeon).", "r²SCAN+rVV10 single point (12 atoms, 80 k-points): 51 s on 16 vCPUs (Intel Xeon).", "Together these used 20 vCPU-minutes."]}}